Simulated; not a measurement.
{"formula": "BiInS2", "space_group": "R-3m", "property": "lattice thermal conductivity", "of": {"temperature_K": 300}, "method": {"name": "harmonic phonons by finite displacements in r²SCAN+rVV10", "program": "Our DFT code for the forces and phonopy 4.13 for the interpolation, with our own scripts for the force constants and sums", "known_error": "In our tests of r²SCAN, 11 of 136 crystals with a measured structure had an imaginary mode, and in 7 crystals whose lowest mode was at 20i to 73i cm⁻¹, VASP's lay within 9 cm⁻¹ of it."}, "notes": ["The electrons are smeared by 0.15 eV, which weakens any anomaly that comes from the Fermi surface.", "In a metal an imaginary mode can depend on the functional: in our test on a compound without moments, one of about 70i cm⁻¹ in r²SCAN was a real 75 in PBEsol.", "The k-points can move a metal's low modes far: in our tests a denser mesh raised one by half in one metal, and made a large imaginary one real in another.", "Wavevectors q are in the reciprocal axes of the conventional cell.", "The vibrations are calculated without spin–orbit coupling, which can shift them with such heavy atoms."], "caution": "Some of these results are doubtful; see the notes after them.", "values": {"conductivity_W_per_m_K": null}, "structure": {"cell": {"a": 3.726, "c": 25.308}, "sites": [["Bi", "3a", 0, 0, 0], ["In", "3b", 0, 0, 0.5], ["S", "6c", 0, 0, 0.109]], "relaxed_in": "r²SCAN+rVV10", "starting_structure": "a calculated one from the Alexandria database"}, "ground_state": {"method": "r²SCAN+rVV10", "program": "our DFT code", "energy_above_hull_meV_per_atom": 30, "magnetic_order": "none"}, "notes_on_the_results": {"notes": ["No conductivity was calculated, since the Boltzmann equation needs every phonon to be real.", "The imaginary modes weren't calculated again with more k-points, although too few can make one where the bands are steep.", "There are imaginary modes at 2 of the 4 wavevectors that were calculated. The lowest calculated mode is 49i cm⁻¹ at q = (1/2, 0, 1/2). It has 100% of its kinetic energy on Bi, and moves the atoms mostly perpendicular to c. Bi moves furthest. So the crystal, as calculated, would distort at 0 K, unless zero-point motion prevents it. Heat can make such a structure stable, which harmonic phonons can't show."]}, "run_times": {"this_property": ["Our DFT code, r²SCAN+rVV10 single point (4 atoms, 1,936 k-points): 17 s on 4 vCPUs (AMD EPYC).", "Our DFT code, r²SCAN+rVV10 single point, 18 runs: from 18 s (4 atoms, 1,936 k-points) to 47 s (8 atoms, 968 k-points) on 16 vCPUs (AMD EPYC), summing to 8.4 min.", "phonopy, phonon spectrum and thermal properties from given force constants (4 atoms): 1 s on 4 vCPUs (Intel Xeon).", "phonopy, phonon density of states from given force constants (4 atoms): 1 s on 4 vCPUs (Intel Xeon).", "Together these used 2.3 vCPU-hours."]}}